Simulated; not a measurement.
{"formula": "C3H7NNiO7", "space_group": "P2_12_12_1", "property": "orbital make-up of the electronic states", "method": {"name": "r²SCAN+U+rVV10 (U = 2.4 eV on Ni), with Löwdin's projections of the states", "program": "our DFT code", "known_error": "In our tests on eleven compounds of Cr to Ni, VASP's U, which acts on other orbitals than our DFT code's, gave the d states 1 to 9 points more of the valence edge, in one made the lowest empty state another band's, and moved the d states' centre up by up to 0.4 eV and the anion's p down by up to 0.6 in the five where those were compared, while another choice of orbitals often changes a share by 10 to 60% of itself."}, "notes": ["Our DFT code projects the states on free atoms' orbitals, made orthogonal by Löwdin's method, and our own script averages over energy, so counts and shares are approximate.", "A shell's centre is the mean energy of the middle 80% of its filled states, over all its element's atoms, and its marks are the means around their 10% and 90% points. Its count includes its share of the bonds, so a formally empty shell has one too.", "What a shell has below the lowest energy that is counted, as in the 2s bands of N, O and F, is left out, so its count can be short.", "Energies are from the valence-band top, and states are counted down to −12 eV. A shell may have gaps between its marks, so its centre is a mean and needn't be a level. Weight in a distant band can pull a mark far out, and the centre too.", "The U lowers the filled states of the shell that it acts on and raises the empty ones, so these figures depend on its size.", "The shares of the highest filled and the lowest empty state are means over any states that are degenerate with them. Those within 0.3 eV can differ, since a flatter band nearby can outweigh that state.", "The rest of the states lies in shells that aren't named, such as most elements' outer s, or in no orbital, as between the atoms. Most metals' empty p shells aren't projected on, so their neighbours' counts and shares take in part of that weight.", "The remaining notes are on the crystal's structure and ground state.", "In our tests on oxides of divalent Mn or Ni, the gap in r²SCAN with a U was mostly too narrow, by up to 1.8 eV.", "r²SCAN+U+rVV10 can choose the wrong magnetic order, or give one to a crystal that really has none."], "structure": {"cell": {"a": 7.549, "b": 7.829, "c": 12.498}, "sites": [["N", "4a", 0.0304, 0.067, 0.2489], ["H", "4a", 0.0212, 0.564, 0.3275], ["H", "4a", 0.0661, 0.6117, 0.1974], ["H", "4a", 0.0848, 0.1857, 0.7293], ["H", "4a", 0.1418, 0.1438, 0.2502], ["H", "4a", 0.1232, 0.3083, 0.0402], ["H", "4a", 0.1663, 0.9068, 0.3365], ["H", "4a", 0.224, 0.2023, 0.4748], ["Ni", "4a", 0.0436, 0.4914, 0.5796], ["C", "4a", 0.0505, 0.7331, 0.7565], ["C", "4a", 0.1814, 0.7616, 0.0376], ["C", "4a", 0.2174, 0.2702, 0.9776], ["O", "4a", 0.0349, 0.836, 0.0425], ["O", "4a", 0.0777, 0.8992, 0.2766], ["O", "4a", 0.103, 0.8605, 0.8094], ["O", "4a", 0.146, 0.659, 0.6888], ["O", "4a", 0.1511, 0.6365, 0.4589], ["O", "4a", 0.1877, 0.1327, 0.9278], ["O", "4a", 0.2273, 0.6443, 0.1015]], "relaxed_in": "r²SCAN+U+rVV10 (U = 2.4 eV on Ni)", "starting_structure": "a measured one from the Crystallography Open Database"}, "values": {"filled_shells": {"N 2p": {"electrons_per_atom": 3.6, "centre_eV": -8.25, "lower_mark_eV": -9.5, "upper_mark_eV": -4.6}, "H 1s": {"electrons_per_atom": 0.6, "centre_eV": -6.65, "lower_mark_eV": -9.7, "upper_mark_eV": -1.3}, "Ni 3d": {"electrons_per_atom": 8.2, "centre_eV": -2.06, "lower_mark_eV": -4.8, "upper_mark_eV": -0.6}, "C 2p": {"electrons_per_atom": 2.0, "centre_eV": -6.28, "lower_mark_eV": -9.1, "upper_mark_eV": -3.9}, "O 2p": {"electrons_per_atom": 4.7, "centre_eV": -3.65, "lower_mark_eV": -8.0, "upper_mark_eV": -0.9}}, "shares_within_0.3_eV_of_the_valence_band_top_percent": {"O 2p": 68, "Ni 3d": 24, "H 1s": 3, "N 2p": 1, "the rest": 3}, "shares_within_0.3_eV_of_the_conduction_band_bottom_percent": {"Ni 3d": 60, "C 2p": 18, "O 2p": 16, "H 1s": 1, "the rest": 6}, "shares_of_the_highest_filled_state_percent": {"O 2p": 71, "Ni 3d": 22, "H 1s": 3, "the rest": 3}, "shares_of_the_lowest_empty_state_percent": {"Ni 3d": 47, "C 2p": 26, "O 2p": 18, "H 1s": 1, "the rest": 7}}, "ground_state": {"method": "r²SCAN+U+rVV10", "program": "our DFT code", "energy_above_hull_meV_per_atom": 217, "magnetic_order": "antiferromagnetic"}, "run_times": {"this_property": ["Our DFT code, r²SCAN+U+rVV10 single point with density of states (76 atoms, 48 k-points, 280-point k-mesh for the density of states, spin-polarised): 28 min on 16 vCPUs (Intel Xeon)."]}}